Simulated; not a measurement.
{"formula": "Ca2LaScSe4", "space_group": "P2/m", "property": "orbital make-up of the electronic states", "method": {"name": "r²SCAN+rVV10, with Löwdin's projections of the states", "program": "our DFT code", "known_error": "In our tests on 61 crystals, our DFT code and VASP agreed within 0.05 eV on a centre and 1 point on a share nine times in ten, but another choice of orbitals often changes a share by 10 to 60% of itself, and typically moves a centre by 0.1 eV, or by 0.3 for an early metal's d and 0.7 for a metal's p."}, "notes": ["Our DFT code projects the states on free atoms' orbitals, made orthogonal by Löwdin's method, and our own script averages over energy, so counts and shares are approximate.", "A shell's centre is the mean energy of the middle 80% of its filled states, over all its element's atoms, and its marks are the means around their 10% and 90% points. Its count includes its share of the bonds, so a formally empty shell has one too.", "Energies are from the Fermi level, and states are counted down to −12 eV, or −17 for La 5d, Sc 3d and Se 4p. A shell may have gaps between its marks, so its centre is a mean and needn't be a level. Weight in a distant band can pull a mark far out, and the centre too.", "Densities of states are of both spins, and are converged to about 5%, except beside narrow peaks and in dips. Those at the Fermi level are averaged over about 0.1 eV, so beside a steep edge they take in its tail.", "The rest of the states lies in shells that aren't named, such as most elements' outer s, or in no orbital, as between the atoms. Most metals' empty p shells aren't projected on, so their neighbours' counts and shares take in part of that weight.", "The empty d shell of Ca is projected on for the shares, and not for the counts.", "The d shells of Ca, La and Sc are wide enough to take in part of the neighbours' states, so their weight in the filled states and at the Fermi level can be too high.", "The f shell of La is empty in the free atom, so its count is mixed in from other states, and its weight in the filled states and at the Fermi level depends much on the projection.", "These states are calculated without spin–orbit coupling, which would split Se 4p."], "values": {"filled_shells": {"La 5d": {"electrons_per_atom": 2.2, "centre_eV": null, "lower_mark_eV": null, "upper_mark_eV": -0.2}, "La 4f": {"electrons_per_atom": 0.2, "centre_eV": -3.07, "lower_mark_eV": -4.9, "upper_mark_eV": -0.1}, "Sc 3d": {"electrons_per_atom": 1.8, "centre_eV": -2.81, "lower_mark_eV": null, "upper_mark_eV": -0.1}, "Se 4p": {"electrons_per_atom": 5.0, "centre_eV": -4.51, "lower_mark_eV": -5.7, "upper_mark_eV": -3.6}}, "states_at_the_fermi_level_per_eV_per_atom": 0.47, "mean_states_per_eV_per_atom_in_ranges_from_the_fermi_level": {"−1.5 to 0 eV": 0.17, "−0.3 to 0 eV": 0.41, "0 to 0.3 eV": 0.5, "0 to 1.5 eV": 0.94}, "shares_at_the_fermi_level_percent": {"Sc 3d": 45, "La 5d": 24, "Ca 3d": 14, "Se 4p": 6, "La 4f": 4, "the rest": 6}, "states_at_the_fermi_level_per_eV_per_atom_of_its_element": {"Ca 3d": 0.27, "La 5d": 0.89, "La 4f": 0.16, "Sc 3d": 1.7, "Se 4p": 0.061}}, "structure": {"cell": {"a": 7.122, "b": 4.104, "c": 7.208, "beta": 109.16}, "sites": [["Ca", "1a", 0, 0, 0], ["Ca", "1e", 0.5, 0.5, 0], ["La", "1f", 0, 0.5, 0.5], ["Sc", "1g", 0.5, 0, 0.5], ["Se", "2m", 0.2669, 0, 0.7533], ["Se", "2n", 0.2678, 0.5, 0.2584]], "relaxed_in": "r²SCAN+rVV10", "starting_structure": "a calculated one from the Alexandria database"}, "ground_state": {"method": "r²SCAN+rVV10", "program": "our DFT code", "energy_above_hull_meV_per_atom": 88, "magnetic_order": "none"}, "notes_on_the_results": {"notes": ["Part of La 5d lies far down, among the s bands, which pull its lower mark down to −11.4 eV, and can pull its centre too, which comes out at −4.01 eV, so neither is given as a value.", "Part of Sc 3d lies far down, among the s bands, which pull its lower mark down to −7.7 eV, so that isn't given as a value.", "Within 1.5 eV of the Fermi level the density of states, per eV and atom and averaged over about 0.1 eV, is highest (2.06) at the upper end of that range. Unaveraged, it is under 0.002, as in a gap or a very light band, from about −2.86 to −1.16 eV."]}, "run_times": {"this_property": ["Our DFT code, r²SCAN+rVV10 single point with density of states, 2 runs (8 atoms, 270 k-points, 1,600-point k-mesh for the density of states): 46 to 51 s each on 16 vCPUs.", "Of these, the runs added for the analysis of the shells (methods run: r²SCAN+rVV10) used 14 vCPU-minutes.", "Of these, the runs added for the analysis of the Fermi level (methods run: r²SCAN+rVV10) used 12 vCPU-minutes.", "A calculation may also rest on runs that weren't added for it."]}}